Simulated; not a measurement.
{"formula": "CdPd3O4", "space_group": "Pm-3n", "property": "Seebeck coefficient against doping and temperature", "of": {"carriers": "holes"}, "method": {"name": "Boltzmann equation at a constant relaxation time, on r²SCAN's bands with spin–orbit coupling", "program": "The DFT code and BoltzTraP2 26.3.1", "known_error": "In our tests on six undoped semimetals at 300 K, it had the wrong sign in four, and missed the measured coefficients by 9 to 177 μV/K. In later tests with the DFT code on ScAs and WSi₂, whose bands overlap by over 1 eV, it had the right signs, and missed their small coefficients by up to 7 μV/K. In our tests on 18 doped crystals with gaps under 1 eV in r²SCAN, it missed 76 measured coefficients by 24 μV/K in the median, and nine in ten by under 100."}, "notes": ["BoltzTraP2 interpolated the bands from 161 k-points that symmetry leaves distinct, and misses further points near the edges by about 3 meV.", "Each mass is that of one parabolic band with as many holes and the same conductivity or Seebeck coefficient. Those are of the holes alone, and count the undoped crystal's own among them.", "While one sign of carrier conducts, the coefficient depends on how the relaxation time changes with energy, and not on its length. The second set of values has scattering in proportion to the density of states, which in doped crystals missed measurements by more, nearly always falling short, and sometimes had the wrong sign. Among undoped semimetals it had the measured sign in CoSi, NbP, NbAs, TaAs and ScAs, but on r²SCAN's bands not in Fe₂VAl.", "Doping only moves the Fermi level in the static crystal's bands, which is crude at 10²¹ per cm³. Phonon drag and polarons are left out, and whether the crystal can be so doped or so heated isn't calculated."], "caution": "Some of these results are doubtful; see the notes after them.", "structure": {"cell": {"a": 5.758}, "sites": [["Cd", "2a", 0, 0, 0], ["Pd", "6c", 0.25, 0, 0.5], ["O", "8e", 0.25, 0.25, 0.25]], "relaxed_in": "r²SCAN", "starting_structure": "a measured one from the Crystallography Open Database"}, "values": {"net_doping_per_cm3": [1e+18, 1e+19, 1e+20, 1e+21], "seebeck_coefficient_microvolt_per_K": {"300 K": [-11, -8, 14, 74], "600 K": [18, 19, 30, 90], "900 K": [25, 25, 32, 81]}, "seebeck_coefficient_with_scattering_by_density_of_states_microvolt_per_K": {"300 K": [5, 6, 23, 36], "600 K": [-43, -42, -32, 29], "900 K": [-60, -60, -55, -7]}, "conductivity_over_relaxation_time_1e18_per_ohm_m_s": {"300 K": [14, 14, 14, 34], "600 K": [25, 25, 26, 37], "900 K": [35, 36, 36, 43]}, "undoped_seebeck_coefficient_microvolt_per_K": {"300 K": -11, "600 K": 18, "900 K": 25}, "undoped_seebeck_coefficient_with_scattering_by_density_of_states_microvolt_per_K": {"300 K": 4, "600 K": -43, "900 K": -60}, "undoped_conductivity_over_relaxation_time_1e18_per_ohm_m_s": {"300 K": 14, "600 K": 25, "900 K": 35}, "undoped_carriers_of_each_sign_per_cm3": {"300 K": 2e+20, "600 K": 4.1e+20, "900 K": 6.4e+20}, "fermi_level_below_the_valence_band_top_eV": {"300 K": [0.04, 0.04, 0.05, 0.14], "600 K": [0.04, 0.04, 0.05, 0.13], "900 K": [0.03, 0.03, 0.04, 0.11]}, "conductivity_mass_in_electron_masses": {"300 K": [0.84, 0.84, 0.83, 0.83], "600 K": [0.89, 0.89, 0.89, 0.94], "900 K": [1.0, 1.0, 1.0, 1.1]}, "seebeck_mass_in_electron_masses": {"300 K": [2.7, 2.7, 2.7, 2.7], "600 K": [2.7, 2.7, 2.7, 2.7], "900 K": [2.7, 2.7, 2.7, 2.6]}, "highest_power_factor_over_relaxation_time_1e10_W_per_m_K2_s": {"300 K": 19, "600 K": 30, "900 K": 29}, "doping_at_that_power_factor_per_cm3": {"300 K": 1e+21, "600 K": 1e+21, "900 K": 1e+21}, "seebeck_coefficient_at_that_power_factor_microvolt_per_K": {"300 K": 75, "600 K": 90, "900 K": 81}, "overlap_of_these_bands_eV": 0.07}, "ground_state": {"method": "r²SCAN", "program": "dft", "energy_above_hull_meV_per_atom": 0, "magnetic_order": "none"}, "notes_on_the_results": {"notes": ["The undoped crystal's own electrons and holes change the coefficient by 10 μV/K or more up to 10²⁰ per cm³ at 300 K, up to 10²¹ at 600 K and up to 10²¹ at 900 K, and the second set's often at heavier doping and lower temperature too. Those values, of which some even have their sign reversed, hang on the overlap, and on giving electrons and holes the same relaxation time. r²SCAN can close a real gap.", "The bands have an overlap of 0.07 eV, against an overlap of 0.11 eV without spin–orbit coupling. A narrow gap or an overlap can change much with the method, and these results with it.", "Within 0.3 eV of their top, the valence bands have maxima at Γ (one valley, shared by 2 bands), at a point near k = (0.35, 0, 0) (6 valleys, 0.06 eV lower) and at a point near k = (0.33, 0, 0) (6 valleys, 0.10 eV lower). Here k is in the reciprocal axes of the conventional cell. Valleys with a barrier of under 15 meV between them count as one.", "If the real crystal has a gap, even HSE06 may leave it too narrow or closed, since the structure was relaxed without one, which can move the bonds that set it.", "The undoped values hang on the overlap, and the coefficient above all on the assumption that electrons and holes have the same relaxation time. At 300, 600 and 900 K the two sets disagree even in its sign, so the bands alone don't settle it.", "The highest power factor is sought among the dopings of 10¹⁷ to 10²¹ per cm³ that give the coefficient the carriers' own sign, and leave the Fermi level within 0.5 eV of the overlap. At 600 and 900 K it is still rising at one of those limits. At 300, 600 and 900 K its coefficient is under 100 μV/K in size, so the carriers' own conduction of heat would leave a poor thermoelectric.", "The remaining notes are on the crystal's structure and ground state.", "The ground state's bands, in r²SCAN, touch or overlap only slightly, and that functional can close a real gap."]}, "run_times": {"this_property": ["r²SCAN+SOC single point with band energies, 3 runs (16 atoms, 7×7×7 k-mesh): from 28 s (bands at 19 k-points) to 47 s (bands at 105 k-points) on 16 vCPUs (Intel Xeon), summing to 1.8 min.", "BoltzTraP2, band interpolation and Boltzmann transport (16 atoms, 12 bands, 161 irreducible k-points): 4 s on 4 vCPUs (Intel Xeon).", "BoltzTraP2, band interpolation and search for valleys (16 atoms, 12 bands, 161 irreducible k-points): 2 s on 4 vCPUs (Intel Xeon).", "Together these used 29 vCPU-minutes."]}}